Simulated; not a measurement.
{"formula": "YMgZn4", "space_group": "P6/mmm", "property": "Bader charges", "method": {"name": "r²SCAN, with Bader's analysis of the density", "program": "our DFT code", "known_error": "In our tests on over 100 crystals, our DFT code's and VASP's mean charges of an element differed by 0.01 e in the median, and by about 0.3 e at most, in perchlorates, where our DFT code's match a calculation with all the electrons."}, "notes": ["A Bader charge is not an oxidation state: in a salt it's usually smaller, and in an alloy it also counts how the atoms share the space.", "Our own script averages the atoms' charges, and gives any maximum of the density on a bond between two like atoms of a non-metal or metalloid to those atoms.", "Electrons between the atoms, as in an electride, count as an atom's unless the density has a maximum there."], "structure": {"cell": {"a": 4.299, "c": 6.817}, "sites": [["Y", "1a", 0, 0, 0], ["Mg", "1b", 0, 0, 0.5], ["Zn", "4h", "1/3", "2/3", 0.2833]], "relaxed_in": "r²SCAN", "starting_structure": "a calculated one from the Alexandria database"}, "values": {"mean_charges_e": {"Y": 1.65, "Mg": 1.56, "Zn": -0.8}, "mean_basin_volumes_Å3": {"Y": 16.9, "Mg": 6.2, "Zn": 21.5}}, "ground_state": {"method": "r²SCAN", "program": "our DFT code", "energy_above_hull_meV_per_atom": 0, "magnetic_order": "none"}, "run_times": {"this_property": ["Our DFT code, r²SCAN single point with Bader charges (6 atoms, 1,152 k-points): 15 s on 4 vCPUs (AMD EPYC)."]}}